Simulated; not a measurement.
{"formula": "La2NiTiO6", "space_group": "P2_1/c", "property": "lattice thermal conductivity", "of": {"temperature_K": 300}, "method": {"name": "the phonons' Boltzmann equation with three-phonon, four-phonon and isotope scattering but none by spins, and wave-like tunnelling between branches, on forces from r²SCAN+U", "program": "The DFT code, phono3py 4.13 and FourPhonon 1.3, with our own scripts for the force constants", "known_error": "In our test of r²SCAN near 300 K on 44 crystals that are bonded in three dimensions, it lay typically 13% above single crystals' measured values and 50% above polycrystals', and one in ten was off by a factor of 2. None of those was a metal or a magnet, or held hydrogen."}, "notes": ["The crystal is taken as perfectly ordered, and any mixing of its elements on one kind of site, as in a solid solution, would usually lower the conductivity, and greatly if their masses differ widely.", "The conductivity is a mean over directions, for the perfect lattice as it is at 0 K, whether or not that survives to this temperature.", "The force constants were fitted to the forces in 36 randomly displaced supercells, with Born charges found by perturbation theory with PBEsol+U, on the crystal as relaxed in that, with a U of 6.2 eV on Ni.", "The forces are those of the antiferromagnetic state that was calculated, at 0 K. Heat that the spins carry is left out, and so is their scattering of phonons. That scattering would lower the lattice's part, above all where the spins are disordered. In our test at 300 K, MnF₂, MnO and MnTe, and NiO and Fe₂O₃ with a U, came out at 0.7 to 1.4 times their measured conductivities, but Cr₂O₃ at 3.4 times.", "The strongest bonds set the cubic forces' share, which says little of a loosely held atom.", "The carriers' medians are weighted by the heat that each mode carries, and that of the free path needn't be the product of the other two. These medians follow whichever modes still carry the heat, so more scattering can raise them.", "Branches are counted from the lowest at each wavevector.", "The phonons' mesh has 405 wavevectors, and a listed mode's share of the heat is that of all its equivalent wavevectors together. The modes nearest Γ also stand for the longer waves that the mesh misses, so their shares, and those of the lowest frequencies, depend on the mesh.", "Tunnelling between branches is in the conductivity, and is left out of the shares of the heat and of the medians.", "The grains' walls are taken to scatter every phonon. The values by axis within one grain have the bulk crystal's tunnelling.", "The heat capacity and the diffusivity too are the vibrations' alone.", "Wavevectors q are in the reciprocal axes of the conventional cell.", "The remaining notes are on the crystal's structure and ground state.", "In our tests on oxides of divalent Mn or Ni, the gap in r²SCAN with a U was mostly too narrow, by up to 1.8 eV.", "r²SCAN+U can choose the wrong magnetic order, or give one to a crystal that really has none."], "values": {"conductivity_W_per_m_K": 4.2, "conductivity_by_axis_W_per_m_K": {"a": 4.5, "b": 3.8, "c": 4.4}, "isotopically_pure_conductivity_W_per_m_K": 4.2, "conductivity_in_100_nm_grains_W_per_m_K": 2.6, "conductivity_by_axis_within_one_100_nm_grain_W_per_m_K": {"a": 2.7, "b": 2.5, "c": 2.7}, "frequency_below_which_heat_is_carried_in_100_nm_grains_cm-1": {"50%": 64, "90%": 229}, "percent_of_heat_by_the_lowest_three_branches_in_100_nm_grains": 67, "lattice_thermal_diffusivity_mm2_per_s": 1.5, "isochoric_heat_capacity_MJ_per_m3_K": 2.74, "heat_carriers": {"median_free_path_nm": 74, "median_speed_km_per_s": 3.2, "median_lifetime_ps": 15, "percent_of_heat_capacity_that_carries_half_the_heat": 0.26}, "frequency_below_which_heat_is_carried_cm-1": {"50%": 53, "90%": 176}, "percent_of_heat_by_frequency_cm-1": {"0 to 25": 5, "25 to 50": 32, "50 to 75": 41, "75 to 100": 7, "100 to 125": 3, "125 to 150": 1, "150 to 175": 1, "175 to 200": 2, "200 to 225": 2, "225 to 250": 1, "over 250": 5}, "percent_of_heat_by_branch": {"1": 24, "2": 29, "3": 27, "4": 2, "5": 2, "6": 1, "7 to 60": 15}, "modes_that_carry_the_most_heat": [{"branch": 3, "at": "q = (1/9, 0, −1/45)", "equivalent_wavevectors": 2, "frequency_cm-1": 51, "speed_km_per_s": 6.3, "lifetime_ps": 39, "percent_of_heat": 6.4}, {"branch": 3, "at": "q = (1/9, 0, −2/9)", "equivalent_wavevectors": 2, "frequency_cm-1": 53, "speed_km_per_s": 6.1, "lifetime_ps": 31, "percent_of_heat": 5.1}, {"branch": 2, "at": "q = (0, 1/9, 0)", "equivalent_wavevectors": 2, "frequency_cm-1": 25, "speed_km_per_s": 3.6, "lifetime_ps": 75, "percent_of_heat": 3.6}, {"branch": 3, "at": "q = (1/9, 1/9, −1/45)", "equivalent_wavevectors": 4, "frequency_cm-1": 64, "speed_km_per_s": 5.6, "lifetime_ps": 15, "percent_of_heat": 3.2}, {"branch": 1, "at": "q = (0, 0, 1/5)", "equivalent_wavevectors": 2, "frequency_cm-1": 30, "speed_km_per_s": 3.5, "lifetime_ps": 56, "percent_of_heat": 2.9}, {"branch": 3, "at": "q = (0, 0, 1/5)", "equivalent_wavevectors": 2, "frequency_cm-1": 53, "speed_km_per_s": 6.0, "lifetime_ps": 19, "percent_of_heat": 2.9}, {"branch": 3, "at": "q = (1/9, 1/9, −2/9)", "equivalent_wavevectors": 4, "frequency_cm-1": 66, "speed_km_per_s": 5.6, "lifetime_ps": 13, "percent_of_heat": 2.9}, {"branch": 3, "at": "q = (0, 1/9, 0)", "equivalent_wavevectors": 2, "frequency_cm-1": 38, "speed_km_per_s": 5.2, "lifetime_ps": 28, "percent_of_heat": 2.8}], "heat_capacity_weighted_anharmonic_linewidth_percent_of_frequency": 2.9, "cubic_forces_at_classical_thermal_displacements_percent_of_harmonic": 14, "four_phonon_percent_of_heat_carrying_phonons_scattering": 5, "tunnelling_percent_of_conductivity": 11}, "structure": {"cell": {"a": 5.552, "b": 5.588, "c": 9.622, "beta": 125.27}, "sites": [["La", "4e", 0.2422, 0.0353, 0.7492], ["Ni", "2a", 0, 0, 0], ["Ti", "2d", 0.5, 0, 0.5], ["O", "4e", 0.1808, 0.2066, 0.4596], ["O", "4e", 0.2521, 0.72, 0.4578], ["O", "4e", 0.3348, 0.0176, 0.2571]], "relaxed_in": "r²SCAN+U (U = 2.4 eV on Ni and 1.4 eV on Ti)", "starting_structure": "a calculated one from the Open Quantum Materials Database"}, "ground_state": {"method": "r²SCAN+U", "program": "dft", "energy_above_hull_meV_per_atom": 0, "magnetic_order": "antiferromagnetic"}, "notes_on_the_results": {"notes": ["The conductivity would be 5% higher without four-phonon scattering, and unchanged in the relaxation-time approximation.", "Our own correction for the longest sound waves, which phono3py's mesh samples poorly, gives 19% of the conductivity.", "Tunnelling isn't calculated again for the mean values without four-phonon scattering, with one isotope of each element and in grains, but is held at 0.45 W/(m K).", "By the fitted force constants, the lowest optical mode at Γ is 85 cm⁻¹, with 93% of its kinetic energy on La; and the lowest mode of the waves that double the cell, at q = (0, 0, 1/2), is 66 cm⁻¹, moving the atoms mostly along b, with 77% of its kinetic energy on La and 12% on O.", "A separate calculation of its harmonic spectrum, by frozen waves, found no imaginary mode at its own wavevectors."]}, "run_times": {"this_property": ["Drawing of randomly displaced supercells: 3 s on 4 vCPUs (Intel Xeon).", "r²SCAN+U single point, 40 runs (spin-polarised): from 54 s (120 atoms, 4 k-points) to 3.0 min (200 atoms, 4 k-points) on 16 vCPUs, summing to 65 min.", "PBEsol+U single point (40 atoms, 16 k-points, spin-polarised): 49 s on 4 vCPUs (Intel Xeon 6975P-C).", "PBEsol+U single point (40 atoms, 80 k-points, spin-polarised): 26 s on 16 vCPUs (AMD EPYC).", "PBEsol+U relaxation (40 atoms, 16 k-points, spin-polarised, 5 steps): 20 s on 16 vCPUs (AMD EPYC).", "PBEsol+U single point with band energies, 2 runs (40 atoms, 80 k-points, spin-polarised): 38 s (bands at 13 k-points) and 78 s (bands at 61 k-points) on 16 vCPUs (AMD EPYC).", "PBEsol+U DFPT permittivity and Born charges with their ground state (40 atoms, 16 k-points, 96-point k-mesh for the field's response in a reduced basis, spin-polarised): 9.6 min on 32 vCPUs (AMD EPYC).", "phono3py and FourPhonon, phonon Boltzmann transport with three-phonon scattering and randomly sampled four-phonon processes, after a fit of force constants to given forces (20 atoms, 405 three-phonon q-points): 5.7 min on 16 vCPUs (Intel Xeon).", "Together these used 25 vCPU-hours."]}}